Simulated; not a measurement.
{"series": "Capture at the levels of Se_O in crystalline InGaZnO₄, with Ga and Zn ordered in rows", "what_changes": "the charge", "about": "These values are gathered from the members' own records, and the series may have further members that aren't given here. A pair of members is compared in the methods that have both. The methods disagree on it if two put it in opposite orders, each by more than any stated margin, and it's otherwise too close to tell if one is within that margin. Signs are counted likewise. A percentage is null where the mean size is within the margin. Agreement between methods doesn't show that they're right.", "quantities": [{"quantity": "the level above the valence band, in eV", "methods_and_checks": ["DFT, in supercells of 120 to 224 sites, with the screened hybrid HSE06, r²SCAN with 1/ε∞ of exact exchange (DD-r²SCAN), the middle-range hybrid HISS and plain r²SCAN. Each has its own band edges and its own curves, along the line between the two charges' minima. A small v is a vacancy. HSE06's levels passed their lab check, missing 55 measured ones, mostly in Si, Ge and GaN, by 0.13 eV on average (10% of the gap), while HISS's and r²SCAN's failed it. HSE06's differences within a host missed by 0.14 eV, nearly their own mean size, its only three in oxides were about 0.4 eV too shallow, and no gate oxide or silicon nitride was checked."], "members": [{"member": "(+4/+3)", "note": "It lies on site 2 of O's 4 kinds (1 Ga and 3 In at a mean 2.15 Å in the crystal). +3 is never the stable charge. Its own record has further notes. In Se_O(+4), Se has left its site. In Se_O(+3), Se has left its site.", "HSE06": 1.71, "DD-r²SCAN": 2.19, "HISS": 2.34, "r²SCAN": 0.58}, {"member": "(+2/+1)", "note": "It lies on site 3 of O's 4 kinds (2 Ga and 2 Zn at a mean 2.03 Å in the crystal). +1 is never the stable charge. Its own record has further notes.", "HSE06": 1.38, "DD-r²SCAN": 1.81, "HISS": 1.93}]}, {"quantity": "the mean of the two charges' relaxation energies, in eV", "methods_and_checks": ["DFT, in supercells of 120 to 224 sites, with the screened hybrid HSE06, r²SCAN with 1/ε∞ of exact exchange (DD-r²SCAN), the middle-range hybrid HISS and plain r²SCAN. Each has its own band edges and its own curves, along the line between the two charges' minima. A small v is a vacancy. These missed their lab check: 20 in HSE06, mostly in GaN, were too large by 0.17 eV on average (53% of their mean), as an offset and not a factor, though changes within a host were good to 28%."], "members": [{"member": "(+4/+3)", "note": "It lies on site 2 of O's 4 kinds (1 Ga and 3 In at a mean 2.15 Å in the crystal). +3 is never the stable charge. Its own record has further notes. In Se_O(+4), Se has left its site. In Se_O(+3), Se has left its site. HSE06's, DD-r²SCAN's, HISS's and r²SCAN's rest on an extended curve. In r²SCAN the relaxation energy of Se_O(+4) is from a calculated point that the curves leave out, where the carrier has partly spread.", "HSE06": 1.77, "DD-r²SCAN": 1.95, "HISS": 2.05}, {"member": "(+2/+1)", "note": "It lies on site 3 of O's 4 kinds (2 Ga and 2 Zn at a mean 2.03 Å in the crystal). +1 is never the stable charge. Its own record has further notes. HSE06's, DD-r²SCAN's, HISS's and r²SCAN's rest on an extended curve.", "HSE06": 2.15, "DD-r²SCAN": 2.37, "HISS": 2.58, "r²SCAN": 1.67}]}, {"quantity": "the classical barrier to capturing an electron, in eV, where the level is in the gap and the curves give one under 2.5", "methods_and_checks": ["DFT, in supercells of 120 to 224 sites, with the screened hybrid HSE06, r²SCAN with 1/ε∞ of exact exchange (DD-r²SCAN), the middle-range hybrid HISS and plain r²SCAN. Each has its own band edges and its own curves, along the line between the two charges' minima. A small v is a vacancy. These missed their lab check: half of 16 in HSE06 were 0.12 to 2.3 eV where the measured activation energy is under 0.09, so a high one doesn't show that the real capture is slow."], "members": [{"member": "(+4/+3)", "note": "It lies on site 2 of O's 4 kinds (1 Ga and 3 In at a mean 2.15 Å in the crystal). +3 is never the stable charge. Its own record has further notes. In Se_O(+4), Se has left its site. In Se_O(+3), Se has left its site. HSE06's, DD-r²SCAN's, HISS's and r²SCAN's rest on an extended curve.", "HSE06": 0.01, "DD-r²SCAN": 0.01, "HISS": 0.0, "r²SCAN": 0.01}, {"member": "(+2/+1)", "note": "It lies on site 3 of O's 4 kinds (2 Ga and 2 Zn at a mean 2.03 Å in the crystal). +1 is never the stable charge. Its own record has further notes. HSE06's, DD-r²SCAN's and HISS's rest on an extended curve.", "DD-r²SCAN": 0.07}]}, {"quantity": "the classical barrier to capturing a hole, in eV, where the level is in the gap and the curves give one under 2.5", "methods_and_checks": ["DFT, in supercells of 120 to 224 sites, with the screened hybrid HSE06, r²SCAN with 1/ε∞ of exact exchange (DD-r²SCAN), the middle-range hybrid HISS and plain r²SCAN. Each has its own band edges and its own curves, along the line between the two charges' minima. A small v is a vacancy. These missed their lab check: half of 16 in HSE06 were 0.12 to 2.3 eV where the measured activation energy is under 0.09, so a high one doesn't show that the real capture is slow."], "members": [{"member": "(+4/+3)", "note": "It lies on site 2 of O's 4 kinds (1 Ga and 3 In at a mean 2.15 Å in the crystal). +3 is never the stable charge. Its own record has further notes. In Se_O(+4), Se has left its site. In Se_O(+3), Se has left its site. r²SCAN's rests on an extended curve.", "HSE06": 0.02, "DD-r²SCAN": 0.0, "HISS": 0.0}, {"member": "(+2/+1)", "note": "It lies on site 3 of O's 4 kinds (2 Ga and 2 Zn at a mean 2.03 Å in the crystal). +1 is never the stable charge. Its own record has further notes. r²SCAN's rests on an extended curve.", "DD-r²SCAN": 0.01, "HISS": 0.06}]}]}